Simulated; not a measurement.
{"formula": "Ti5VC6", "space_group": "C2/m", "property": "electric field gradients and quadrupole couplings", "method": {"name": "r²SCAN", "program": "dft", "known_error": "In our tests on 74 crystals, 83 quadrupole couplings of various elements lay typically 10% from the measured ones, and within 25% four times in five, though small ones can be far off."}, "caution": "Some of these results are doubtful; see the notes after them.", "values": {"sites": null}, "structure": {"cell": {"a": 5.259, "b": 9.108, "c": 5.26, "beta": 109.47}, "sites": [["Ti", "2a", 0, 0, 0], ["Ti", "4g", 0, 0.333, 0], ["Ti", "4h", 0, 0.1665, 0.5], ["V", "2d", 0, 0.5, 0.5], ["C", "4i", 0.2537, 0, 0.7474], ["C", "8j", 0.2466, 0.3356, 0.7465]], "relaxed_in": "r²SCAN", "starting_structure": "a calculated one from the Alexandria database"}, "ground_state": {"method": "r²SCAN", "program": "dft", "energy_above_hull_meV_per_atom": 6, "magnetic_order": "none"}, "notes_on_the_results": {"notes": ["The gradients are for atoms at rest. Vzz is the tensor's principal value of largest size, in 10²¹ V/m², and η its asymmetry. C_Q is the size of eQVzz/h, for ⁵¹V, which has spin 7/2 and Q = −52 mb (Stone, IAEA, INDC(NDS)-0833, 2021). A site's number counts its element's sites in the structure's order. None is given as a value, since a gradient at V didn't settle.", "The gradient at V didn't settle, since its Vzz of about +0.16 changes by 0.04 on a coarser mesh of k-points.", "Vzz at other sites: Ti1 −1.11, Ti2 −0.64, Ti3 −0.60, C1 +0.26, C2 +0.25.", "At another element's site that isn't called unsure, a coarser mesh of k-points may change the gradient by up to a quarter, or by 0.04 × 10²¹ V/m² where it is small."]}, "run_times": {"this_property": ["r²SCAN single point with electric field gradients, 2 runs (12 atoms): 8 s (768 k-points) and 19 s (12×12×12 k-mesh) on 16 vCPUs (AMD EPYC)."]}}